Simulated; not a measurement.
{"formula": "Hf3Mn2Al", "space_group": "P4/mmm", "property": "Bader charges", "method": {"name": "r²SCAN, with Bader's analysis of the density", "program": "our DFT code", "known_error": "In our tests on over 100 crystals, our DFT code's and VASP's mean charges of an element differed by 0.01 e in the median, and by about 0.3 e at most, in perchlorates, where our DFT code's match a calculation with all the electrons."}, "notes": ["Sites are numbered by element in the order of the structure's list, and are given only where an element's atoms differ by 0.05 e or more.", "A Bader charge is not an oxidation state: in a salt it's usually smaller, and in an alloy it also counts how the atoms share the space.", "Our own script averages the atoms' charges, and gives any maximum of the density on a bond between two like atoms of a non-metal or metalloid to those atoms.", "Electrons between the atoms, as in an electride, count as an atom's unless the density has a maximum there.", "The values leave out spin–orbit coupling."], "structure": {"cell": {"a": 3.216, "c": 9.663}, "sites": [["Hf", "1a", 0, 0, 0], ["Hf", "2g", 0, 0, 0.3131], ["Mn", "2h", 0.5, 0.5, 0.1697], ["Al", "1d", 0.5, 0.5, 0.5]], "relaxed_in": "r²SCAN", "starting_structure": "a calculated one from the Alexandria database"}, "values": {"mean_charges_e": {"Hf": 1.07, "Mn": -1.23, "Al": -0.76}, "charges_of_unlike_sites_e": {"Hf1": 1.23, "Hf2": 0.99}, "mean_basin_volumes_Å3": {"Hf": 15.2, "Mn": 17.5, "Al": 19.4}}, "ground_state": {"method": "r²SCAN", "program": "our DFT code", "energy_above_hull_meV_per_atom": 114, "magnetic_order": "none"}, "run_times": {"this_property": ["Our DFT code, r²SCAN single point with Bader charges (6 atoms, 864 k-points): 37 s on 4 vCPUs (Intel Xeon)."]}}